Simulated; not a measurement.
{"formula": "Mg2SnGeN4", "space_group": "Pmn2_1", "property": "orbital make-up of the electronic states", "method": {"name": "r²SCAN, with Löwdin's projections of the states", "program": "our DFT code", "known_error": "In our tests on 61 crystals, our DFT code and VASP agreed within 0.05 eV on a centre and 1 point on a share nine times in ten, but another choice of orbitals often changes a share by 10 to 60% of itself, and typically moves a centre by 0.1 eV, or by 0.3 for an early metal's d and 0.7 for a metal's p."}, "notes": ["Our DFT code projects the states on free atoms' orbitals, made orthogonal by Löwdin's method, and our own script averages over energy, so counts and shares are approximate.", "A shell's centre is the mean energy of the middle 80% of its filled states, over all its element's atoms, and its marks are the means around their 10% and 90% points. Its count includes its share of the bonds, so a formally empty shell has one too.", "What a shell has below the lowest energy that is counted, as in the 2s bands of N, O and F, is left out, so its count can be short.", "Energies are from the valence-band top, and states are counted down to −12 eV, or −17 for Sn 5s and Ge 4s. A shell may have gaps between its marks, so its centre is a mean and needn't be a level. Weight in a distant band can pull a mark far out, and the centre too.", "The shares of the highest filled and the lowest empty state are means over any states that are degenerate with them. Those within 0.3 eV can differ, since a flatter band nearby can outweigh that state.", "These states are calculated without spin–orbit coupling, which would split Sn 5p.", "The remaining notes are on the crystal's structure and ground state.", "The gap in r²SCAN is typically 20 to 30% too narrow, by our tests."], "caution": "Some of these results are doubtful; see the notes after them.", "structure": {"cell": {"a": 6.532, "b": 5.856, "c": 5.329}, "sites": [["Mg", "4b", 0.249, 0.1658, 0], ["Sn", "2a", 0, 0.3461, 0.4961], ["Ge", "2a", 0, 0.6665, 0.9935], ["N", "2a", 0, 0.364, 0.1067], ["N", "2a", 0, 0.6693, 0.6445], ["N", "4b", 0.2337, 0.824, 0.1064]], "relaxed_in": "r²SCAN", "starting_structure": "a calculated one from the Alexandria database"}, "values": {"filled_shells": {"Sn 5s": {"electrons_per_atom": 1.0, "centre_eV": -7.98, "lower_mark_eV": -14.9, "upper_mark_eV": -4.3}, "Sn 5p": {"electrons_per_atom": 1.2, "centre_eV": -3.2, "lower_mark_eV": -5.6, "upper_mark_eV": -1.4}, "Ge 4s": {"electrons_per_atom": 1.0, "centre_eV": -10.14, "lower_mark_eV": -15.6, "upper_mark_eV": -5.5}, "Ge 4p": {"electrons_per_atom": 1.2, "centre_eV": -3.6, "lower_mark_eV": -5.5, "upper_mark_eV": -2.0}, "N 2p": {"electrons_per_atom": 4.6, "centre_eV": -2.11, "lower_mark_eV": -5.3, "upper_mark_eV": -0.4}}, "shares_within_0.3_eV_of_the_valence_band_top_percent": {"N 2p": 96, "the rest": 3}, "shares_within_0.3_eV_of_the_conduction_band_bottom_percent": {"Sn 5s": 17, "N 2p": 15, "Ge 4s": 7, "Sn 5p": 2, "Ge 4p": 1, "the rest": 58}, "shares_of_the_highest_filled_state_percent": {"N 2p": 97, "the rest": 3}, "shares_of_the_lowest_empty_state_percent": {"Sn 5s": 18, "N 2p": 9, "Ge 4s": 7, "Sn 5p": 2, "Ge 4p": 1, "the rest": 63}}, "ground_state": {"method": "r²SCAN", "program": "our DFT code", "energy_above_hull_meV_per_atom": 19, "magnetic_order": "none"}, "notes_on_the_results": {"notes": ["The rest of the states lies in shells that aren't named, such as most elements' outer s, or in no orbital, as between the atoms. At the conduction-band bottom it is so large that the named shells are a poor description. Most metals' empty p shells aren't projected on, so their neighbours' counts and shares take in part of that weight."]}, "run_times": {"this_property": ["Our DFT code, r²SCAN single point with density of states (16 atoms, 100 k-points, 990-point k-mesh for the density of states): 61 s on 16 vCPUs (Intel Xeon)."]}}